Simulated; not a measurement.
{"formula": "Nb6IrAu", "space_group": "Pm-3", "property": "plasma frequency and Fermi velocity", "method": {"name": "r²SCAN", "program": "The DFT code and BoltzTraP2 26.3.1", "known_error": "In our tests on 28 metals, its plasma frequencies missed the measured ones by 13% in the median and were mostly too high, most of all in the magnets Fe and FeSn, at 1.7 and 2.6 times the measured."}, "notes": ["BoltzTraP2 interpolated the bands from 589 irreducible k-points. The sums over the Fermi surface are at 300 K, without spin–orbit coupling. The plasma frequency is Drude's, unscreened. All electrons are taken to have one mean free path λ, which isn't calculated. Correlations that make electrons heavier are left out."], "values": {"plasma_frequency_eV": 2.98, "rms_fermi_velocity_1e5_m_per_s": 2.71, "resistivity_times_mean_free_path_1e-16_ohm_m2": 16.6}, "structure": {"cell": {"a": 5.18}, "sites": [["Nb", "6f", 0.245, 0, 0.5], ["Ir", "1a", 0, 0, 0], ["Au", "1b", 0.5, 0.5, 0.5]], "relaxed_in": "r²SCAN", "starting_structure": "a calculated one, made by putting other elements into a structure from the Materials Project or the Crystallography Open Database and relaxing it with the learned potential PET-OMat"}, "ground_state": {"method": "r²SCAN", "program": "dft", "energy_above_hull_meV_per_atom": 2, "magnetic_order": "none"}, "notes_on_the_results": {"notes": ["On their own k-mesh, these sums have 0.80 states per eV and atom at the Fermi level."]}, "run_times": {"this_property": ["r²SCAN single point with band energies, 2 runs (8 atoms, 432 k-points): 12 s (bands at 45 k-points) and 15 s (bands at 90 k-points) on 4 vCPUs (AMD EPYC).", "r²SCAN single point with band energies, 5 runs (8 atoms, 432 k-points): from 11 s (bands at 238 k-points) to 14 s (bands at 320 k-points) on 16 vCPUs (AMD EPYC), summing to 61 s.", "BoltzTraP2, band interpolation and Boltzmann transport, 4 runs (8 atoms): from 3 s (6 bands, 45 irreducible k-points) to 6 s (7 bands, 589 irreducible k-points) on 4 vCPUs (Intel Xeon), summing to 18 s.", "Together these used 19 vCPU-minutes."]}}